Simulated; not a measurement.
{"material": "La3V2N6", "space_group": "I4/mmm (139)", "method": "Plane-wave PAW DFT in our DFT code, on a perfect, fully ordered crystal, which may really be disordered, or stable only at another pressure or temperature. The main method, r²SCAN, relaxed it at 0 K within its space group, and searched its primitive cell for a lower electronic or magnetic state. Its Fermi surface is in r²SCAN, PBEsol, LAK (the meta-GGA of Lebeda, Aschebrock and Kümmel), HSE06 and r²SCAN with spin–orbit coupling, all from that structure and any moments, with no further search. Spin–orbit coupling is left out unless it's named. The interpolated bands were cut into sheets at a row of energies, for a thermal mean at 295 K, and Chambers's formula was summed over the electrons' semiclassical orbits on them, without magnetic breakdown. Except in any section on phonons, the scattering isn't calculated. Every state is assumed to have either the same mean free path λ or the same relaxation time, whose size then cancels from the weak-field Hall coefficient. In r²SCAN with spin–orbit coupling the sheets are the program's coarser ones, since the run with the usual ones failed. The Hall tensors for assumed scattering in r²SCAN, PBEsol, LAK, HSE06 and r²SCAN with spin–orbit coupling, at 295 and 0 K, and any bands' parts of them, come instead from further runs, in which our own code summed the weak-field limit of Chambers's formula over the sheets' triangles, with no orbits. Those sheets were cut at the usual accuracy.", "definitions": "The Hall tensor R is that of E = (R B) × J, and is negative for electrons. Its mean is a third of its trace. The Hall density is 1/|eR|, from that mean, and counts the carriers only for a single round pocket. ρλ is the resistivity times an equal path, and its mean is that of the mean conductivity. The Hall mobility is the size of the mean R over the mean resistivity, so in an anisotropic metal it mixes directions. It's left out where the anisotropy is extreme, or puts it above the mobility for every choice of axes. The ballistic conductance is per area of the named plane. x lies along a, y in the plane of a and b, and z at right angles to both.", "tests": "Our tests, as shares of a Hall tensor's largest component (or of 0.5e-10 m³/C, if that is more), for assumed scattering: in the main method, finer meshes and sheets moved about 4,000 metals' tensors at 0 K by a median 0.3%, about one in 100 by over 10%, and the worst by 56%. Our own sum over the triangles stands in for the orbits where the usual sheets failed, where ρλ differs over tenfold between directions, or where the tensors at 0 and 295 K lie very far apart. In PBEsol, VASP with BoltzTraP2 repeated 131 cells of up to 8 atoms within a median 2.5% for equal paths and 5% for equal times, though a tenth were over about 20% off, and the worst 73%. The finer settings moved the mean transverse magnetoresistance at 100 T nm by a median 0.3% of itself and up to 20%, where it's over 0.001%. HSE06's k-mesh is twice as coarse as the others', and neither it nor the phonons' meshes were tested.", "lab_check": "Our Hall coefficients missed their lab check, which was fixed beforehand for equal paths. In 15 nonmagnetic compounds at room temperature, two of them silicides and none an aluminide, the main method's differed from the measured ones by a median 59%, with one sign wrong, and 5 of 14 elements' signs were wrong too. For equal times the compounds' differed by 57%, with no sign wrong. With the phonons' own scattering they differed by 39%, with no sign wrong, in the 14 that gave a value. Most of the measurements are of films or were read off figures, and three doubtful ones were left out. Other studies of three of our worst misses, which we looked for only afterwards, differ from those used by up to tenfold and lie nearer to ours, so these figures may overstate our errors up to twofold.", "series": ["Crystals in I4/mmm with 1+2 La, 2+4 N and 2 X in the primitive cell: Hall coefficients"], "doubts": ["Some of these results are doubtful; see the notes after them."], "with_the_phonons'_scattering": "Its phonons weren't calculated, so its stability is unchecked too.", "Hall_coefficient_at_295_K_for_assumed_scattering_1e-10_m3_C": {"r²SCAN": {"equal_mean_free_paths": {"field along a": -20.0, "field along c": -6.21, "mean": -15.4}, "equal_relaxation_times": {"field along a": -5.52, "field along c": -9.03, "mean": -6.69}}, "PBEsol": {"equal_mean_free_paths": {"field along a": -18.0, "field along c": -4.65, "mean": -13.6}, "equal_relaxation_times": {"field along a": -6.02, "field along c": -8.77, "mean": -6.94}}, "LAK": {"equal_mean_free_paths": {"field along a": -19.8, "field along c": -7.23, "mean": -15.6}, "equal_relaxation_times": {"field along a": -4.89, "field along c": -9.16, "mean": -6.31}}, "HSE06": {"equal_mean_free_paths": {"field along a": -6.49, "field along c": -9.67, "mean": -7.55}, "equal_relaxation_times": {"field along a": -4.3, "field along c": -9.39, "mean": -6.0}}, "r²SCAN with spin–orbit coupling": {"equal_mean_free_paths": {"field along a": -19.2, "field along c": -6.12, "mean": -14.8}, "equal_relaxation_times": {"field along a": -5.68, "field along c": -9.07, "mean": -6.81}}}, "its_mean_for_equal_paths": {"sign": "All 5 methods with a value have it negative, though they share that assumption.", "range_across_methods_1e-10_m3_C": 8.05, "as_percent_of_their_mean_size": 60.0}, "from_that_mean": {"r²SCAN": {"sign": "as of electrons", "Hall_density_1e22_per_cm3": 0.405, "Hall_density_per_atom": 0.056, "Hall_mobility_for_each_nm_of_path_cm2_V_s": 4.92}, "PBEsol": {"sign": "as of electrons", "Hall_density_1e22_per_cm3": 0.46, "Hall_density_per_atom": 0.0637, "Hall_mobility_for_each_nm_of_path_cm2_V_s": 4.58}, "LAK": {"sign": "as of electrons", "Hall_density_1e22_per_cm3": 0.401, "Hall_density_per_atom": 0.0554, "Hall_mobility_for_each_nm_of_path_cm2_V_s": 4.79}, "HSE06": {"sign": "as of electrons", "Hall_density_1e22_per_cm3": 0.826, "Hall_density_per_atom": 0.114}, "r²SCAN with spin–orbit coupling": {"sign": "as of electrons", "Hall_density_1e22_per_cm3": 0.421, "Hall_density_per_atom": 0.0582, "Hall_mobility_for_each_nm_of_path_cm2_V_s": 4.7}}, "by_band_in_r²SCAN_for_equal_paths": {"about": "The bands near the Fermi level, upwards in energy, but for those with next to no part. Two that a screw axis sticks together on a face of the zone count as one.", "bands": [{"percent_of_the_conductivity": 74.9, "part_of_the_mean_Hall_coefficient_1e-10_m3_C": -13.9}, {"percent_of_the_conductivity": 24.5, "part_of_the_mean_Hall_coefficient_1e-10_m3_C": -1.08}, {"percent_of_the_conductivity": 0.7, "part_of_the_mean_Hall_coefficient_1e-10_m3_C": -0.425}]}, "magnetoresistance": {"about": "The rise of the resistivity in a field, in % and to no finer than 0.001, for equal paths. It depends only on the field times the path. A mean is over fields and currents along x, y and z. These values have no lab check.", "transverse_mean": {"r²SCAN": {"100 T nm": 1.3, "1000 T nm": 38.0}, "PBEsol": {"100 T nm": 1.5, "1000 T nm": 39.0}, "LAK": {"100 T nm": 1.1, "1000 T nm": 39.0}, "HSE06": {"100 T nm": 0.47, "1000 T nm": 31.0}, "r²SCAN with spin–orbit coupling": {"100 T nm": 1.2, "1000 T nm": 38.0}}, "longitudinal_mean": {"r²SCAN": {"100 T nm": 0.54, "1000 T nm": 9.3}, "PBEsol": {"100 T nm": 0.63, "1000 T nm": 9.0}, "LAK": {"100 T nm": 0.53, "1000 T nm": 10.0}, "HSE06": {"100 T nm": 0.32, "1000 T nm": 16.0}, "r²SCAN with spin–orbit coupling": {"100 T nm": 0.49, "1000 T nm": 9.3}}, "in_r²SCAN_at_100_T_nm": {"field along x": {"current along x": 0.22, "current along y": 0.38, "current along z": 2.1}, "field along y": {"current along x": 0.38, "current along y": 0.22, "current along z": 2.1}, "field along z": {"current along x": 1.4, "current along y": 1.4, "current along z": 1.2}}}, "Fermi_surface": {"r²SCAN": {"rho_lambda_1e-16_ohm_m2": {"along a": 22.0, "along c": 213.0, "mean": 31.4}, "mean_speed_1e5_m_s": 4.34, "ballistic_conductance_1e15_S_m2": {"(001)": 0.0662, "(100)": 0.286, "(110)": 0.303, "(101)": 0.281, "(111)": 0.3}}, "PBEsol": {"rho_lambda_1e-16_ohm_m2": {"along a": 21.0, "along c": 171.0, "mean": 29.6}, "mean_speed_1e5_m_s": 4.04, "ballistic_conductance_1e15_S_m2": {"(001)": 0.0799, "(100)": 0.301, "(110)": 0.319, "(101)": 0.296, "(111)": 0.316}}, "LAK": {"rho_lambda_1e-16_ohm_m2": {"along a": 22.5, "along c": 281.0, "mean": 32.5}, "mean_speed_1e5_m_s": 4.56, "ballistic_conductance_1e15_S_m2": {"(001)": 0.0553, "(100)": 0.278, "(110)": 0.294, "(101)": 0.273, "(111)": 0.291}}, "HSE06": {"rho_lambda_1e-16_ohm_m2": {"along a": 23.6, "along c": 982.0, "mean": 35.0}, "mean_speed_1e5_m_s": 6.64, "ballistic_conductance_1e15_S_m2": {"(001)": 0.0312, "(100)": 0.262, "(110)": 0.279, "(101)": 0.257, "(111)": 0.276}}, "r²SCAN with spin–orbit coupling": {"rho_lambda_1e-16_ohm_m2": {"along a": 22.1, "along c": 216.0, "mean": 31.6}, "mean_speed_1e5_m_s": 4.32, "ballistic_conductance_1e15_S_m2": {"(001)": 0.0653, "(100)": 0.284, "(110)": 0.301, "(101)": 0.279, "(111)": 0.298}}}, "at_0_K": {"Hall_coefficient_1e-10_m3_C": {"r²SCAN": {"equal_mean_free_paths": {"field along a": -25.1, "field along c": -4.45, "mean": -18.2}, "equal_relaxation_times": {"field along a": -5.64, "field along c": -8.49, "mean": -6.59}}}, "largest_change_of_a_component_with_finer_meshes_and_sheets_in_r²SCAN": {"equal_mean_free_paths": {"1e-10_m3_C": 0.021, "percent_of_the_largest_component": 0.1}, "equal_relaxation_times": {"1e-10_m3_C": 0.003, "percent_of_the_largest_component": 0.0}}}, "copper_calculated_likewise": {"Hall_coefficient_at_295_K_1e-10_m3_C": {"with_the_phonons'_scattering": {"r²SCAN": -0.399, "PBEsol": -0.389, "RPBE": -0.477}, "equal_mean_free_paths": {"r²SCAN": -0.357, "PBEsol": -0.358, "LAK": -0.35, "HSE06": -0.375}, "equal_relaxation_times": {"r²SCAN": -0.452, "PBEsol": -0.453, "LAK": -0.444, "HSE06": -0.472}}, "transverse_magnetoresistance_at_100_T_nm_percent": {"r²SCAN": 0.027, "PBEsol": 0.027, "LAK": 0.027, "HSE06": 0.028}}, "structure_in_r²SCAN": {"conventional_cell": {"lengths_A": [3.8992, 3.8992, 20.0198], "angles_deg": [90.0, 90.0, 90.0]}, "primitive_vectors_A": [[-1.9496, 1.9496, 10.0099], [1.9496, -1.9496, 10.0099], [1.9496, 1.9496, -10.0099]], "fractional_sites": [["La", 0.0, 0.0, 0.0], ["La", 0.1774, 0.1774, 0.0], ["La", 0.8226, 0.8226, 0.0], ["V", 0.3963, 0.3963, 0.0], ["V", 0.6037, 0.6037, 0.0], ["N", 0.3071, 0.3071, 0.0], ["N", 0.6929, 0.6929, 0.0], ["N", 0.5871, 0.0871, 0.5], ["N", 0.0871, 0.5871, 0.5], ["N", 0.4129, 0.9129, 0.5], ["N", 0.9129, 0.4129, 0.5]]}, "notes_on_the_results": {"doubts": ["In r²SCAN its ρλ differs 9.7-fold between directions, so a polycrystal's Hall coefficient can lie far from this mean.", "In HSE06 it conducts so poorly in some direction that the Hall components with the current or the Hall voltage along it, and so their mean, may be numerically unsure."]}, "run_times": ["relaxation of the crystal in our DFT code, with no result as it ran out of memory: 1,512 s on 32 vCPUs (Intel Xeon).", "relaxation of the crystal in our DFT code, with no result as it ran out of memory: 1,857 s on 60 vCPUs (Intel Xeon).", "r²SCAN relaxation of the crystal, with a search for lower electronic states, in our DFT code (11 atoms): 120 s on 32 vCPUs (Intel Xeon).", "r²SCAN Fermi sheets at 295 K, with their orbits in a magnetic field, in our DFT code (11 atoms): 375 s on 16 vCPUs (Intel Xeon).", "r²SCAN Fermi sheets at 0 K, with their orbits in a magnetic field, in our DFT code, 2 runs (11 atoms): 96 to 327 s each on 16 vCPUs (AMD EPYC 9755).", "PBEsol Fermi sheets at 295 K, with their orbits in a magnetic field, in our DFT code (11 atoms): 406 s on 16 vCPUs (Intel Xeon).", "LAK Fermi sheets at 295 K, with their orbits in a magnetic field, in our DFT code (11 atoms): 334 s on 16 vCPUs (Intel Xeon).", "HSE06 Fermi sheets at 295 K, with their orbits in a magnetic field, in our DFT code (11 atoms): 435 s on 16 vCPUs (AMD EPYC).", "r²SCAN with spin–orbit coupling Fermi sheets at 295 K, with their orbits in a magnetic field, in our DFT code, in which at least one calculation stopped for want of memory: 841 s on 16 vCPUs (Intel Xeon).", "r²SCAN with spin–orbit coupling Fermi sheets at 295 K, with their orbits in a magnetic field, in our DFT code (11 atoms): 395 s on 16 vCPUs (Intel Xeon).", "r²SCAN Fermi sheets at 295 K, for the sum over their triangles, in our DFT code (11 atoms): 209 s on 16 vCPUs (AMD EPYC).", "PBEsol Fermi sheets at 295 K, for the sum over their triangles, in our DFT code (11 atoms): 185 s on 16 vCPUs (AMD EPYC).", "LAK Fermi sheets at 295 K, for the sum over their triangles, in our DFT code (11 atoms): 233 s on 16 vCPUs (AMD EPYC).", "HSE06 Fermi sheets at 295 K, for the sum over their triangles, in our DFT code (11 atoms): 1,699 s on 16 vCPUs (Intel Xeon).", "r²SCAN with spin–orbit coupling Fermi sheets at 295 K, for the sum over their triangles, in our DFT code, in which at least one calculation stopped for want of memory (11 atoms): 612 s on 16 vCPUs (Intel Xeon).", "r²SCAN with spin–orbit coupling Fermi sheets at 295 K, for the sum over their triangles, in our DFT code (11 atoms): 486 s on 32 vCPUs (AMD EPYC).", "r²SCAN Fermi sheets at 0 K, for the sum over their triangles, in our DFT code (11 atoms): 419 s on 16 vCPUs (Intel Xeon)."]}